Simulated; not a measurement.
{"material": "amorphous SiO₂/largely crystalline HfO₂ with an oxide layer of 75% W and 25% Pb", "family": "dipole layers between amorphous silica and largely crystalline hafnia", "design": {"dopant": "Pb", "codopant": "W", "share": 75}, "added_cations_1e14_per_cm2": {"Pb": 1.81, "W": 5.44}, "method": "Learned potentials made this structure. NEP89 quenched the two films, and PET-MAD relaxed them, and then, with every mass set to 25 u, melted the middle of the stack at 5000 K, held it at 3200 K for 4.5 ps, cooled it to 1400 K in 9 ps and then to 100 K, and relaxed it. r²SCAN at 500 eV (PAW, Γ point, dipole correction) then relaxed it for up to 12 steps, towards 0.12 eV/Å. Atoms tagged 0 stayed where the potentials put them, and those tagged 2 moved as one body. The undoped stacks' and crystalline oxides' values were calculated beforehand in the DFT code, with the same PAW files. A threshold shift is the vacuum step of a blank, which is the same stack with a layer of HfO₂, less this stack's.", "check_against_measurements": "This method missed its check: for six elements, differences between mean shifts were 0.32 V off, where 0.25 was allowed and predicting no change gives 0.44. That supports a large change's direction, and not its size. The other quantities are unchecked. No measured shift was compared for Pb. No measured shift was compared for W.", "limits": "There is no silicon channel, gate metal or fixed charge, and the layer was put at the interface by hand. The potentials have no explicit long-range electrostatics. PET-MAD's energies favour large dipoles more than r²SCAN's do, so it probably exaggerates differences between layers. The slab's free faces can set its gap. The melt's height is fixed by an assumed volume for each oxide, which the added thickness mostly repeats.", "note": "This is one small glass. Its step scatters from glass to glass by 0.6 to 1.2 V, depending on the layer, so only the mean of many is a prediction. A state's shares are as the DFT code divides it among the atoms, and another division would give other shares.", "zero_of_the_shifts": "The blank only adds HfO₂ to HfO₂, which should shift nothing, yet its vacuum step lies 0.26 ± 0.05 V from that of the stack with no layer, for an unknown cause. So the zero of these shifts is unsure by about that much, and those from the blank were mostly more negative than the measured ones.", "threshold_shift_of_all_cells_V": {"mean": -0.523, "standard_error": 0.065, "cells": 128, "mean_from_the_stack_with_no_layer": -0.258}, "r2SCAN": {"vacuum_step_hafnia_less_silica_eV": -0.776, "slab_gap_eV": 2.763, "highest_filled_state_shares": {"Si": 0.0, "O": 0.95, "Hf": 0.05, "Pb": 0.0, "W": 0.0}, "lowest_empty_state_shares": {"Si": 0.0, "O": 0.37, "Hf": 0.05, "Pb": 0.0, "W": 0.58}, "threshold_shift_V": -1.056, "largest_force_left_eV_per_angstrom": 1.375, "dopants": {"Pb": {"effective_coordination_number": 2.76, "oxygen_bond_angstrom": 2.286, "share_of_its_oxygens_on_Si": 0.33, "share_of_its_oxygens_on_Hf": 0.17}, "W": {"effective_coordination_number": 4.49, "oxygen_bond_angstrom": 1.831, "share_of_its_oxygens_on_Si": 0.24, "share_of_its_oxygens_on_Hf": 0.48}}, "Si_O_Si_bridges": 44, "oxygens_on_one_Si": 8, "O_O_bonds": 0}, "structure_from_the_learned_potentials": {"cell_angstrom": [10.5, 10.5, 31.0], "elements": "Si O O O O Si O Si O O O O O O O O Si O O O O Si Si O Si Si Si Si O O O O O O O O O Si O O O Si Si O O O Si O Si Si Si Si O O Si O O O O O O O Si Si O O Si Si O Si O O Hf O O O Hf O O Hf O Hf Hf Hf O O O Hf Hf Hf O O O O O O O O O O O Hf O Hf Hf O O O Hf Hf O Hf O Hf O O O O O Hf Hf O O O O O Hf O O O O Hf Hf O Hf O O O O O O O Hf Hf O O O Pb O W O W W O O O O O O O O W W O Pb O O O O O W O", "tags": "1111100110011010000000000111011101111111110010011001101101101011000000012121111111212112121212121221222211211111112122222122211122122111222212221111111111111111111111111111", "positions_angstrom": [[1.293, 10.373, 12.038], [6.415, 3.745, 11.798], [8.088, 9.705, 13.078], [0.071, 9.352, 12.192], [4.19, 0.22, 10.619], [8.188, 0.898, 7.074], [1.486, 5.811, 5.425], [4.016, 0.436, 12.201], [0.209, 5.562, 12.484], [5.612, 6.841, 7.422], [10.018, 4.666, 8.684], [8.013, 3.09, 9.915], [1.745, 3.072, 14.21], [2.063, 1.444, 8.045], [8.727, 8.986, 10.578], [3.98, 1.221, 6.096], [5.26, 0.381, 6.667], [0.76, 6.857, 7.74], [5.217, 0.581, 8.268], [10.128, 4.132, 6.178], [8.543, 2.496, 7.401], [6.962, 6.324, 8.22], [1.515, 7.2, 6.334], [6.756, 0.891, 6.262], [4.861, 9.972, 9.376], [1.622, 5.504, 11.641], [9.315, 2.248, 10.465], [5.802, 0.911, 14.427], [9.312, 0.175, 6.1], [2.238, 4.01, 11.736], [8.411, 5.347, 11.253], [2.679, 6.476, 12.439], [3.102, 7.544, 6.548], [0.778, 1.106, 12.975], [4.438, 1.062, 15.266], [2.761, 9.962, 12.594], [6.244, 9.377, 9.988], [0.907, 1.714, 14.469], [1.453, 0.172, 10.431], [10.298, 1.749, 9.288], [6.521, 5.35, 9.479], [6.867, 3.772, 13.371], [1.259, 4.335, 6.138], [4.125, 8.691, 8.683], [1.452, 5.823, 10.064], [7.865, 5.227, 7.355], [2.407, 1.551, 6.415], [8.508, 4.064, 13.477], [9.461, 4.565, 12.233], [0.943, 5.465, 8.561], [9.067, 4.085, 7.433], [7.71, 9.153, 9.356], [9.882, 4.486, 16.838], [0.387, 9.993, 7.964], [9.059, 9.931, 11.859], [9.296, 9.588, 16.802], [1.448, 0.438, 5.719], [8.908, 0.964, 11.343], [0.182, 1.87, 17.743], [7.754, 7.709, 8.653], [10.063, 3.274, 11.475], [8.077, 10.421, 8.419], [7.262, 4.404, 10.554], [2.854, 3.293, 13.048], [0.643, 8.482, 5.782], [5.111, 9.277, 6.343], [0.287, 9.986, 6.341], [4.492, 8.036, 7.226], [2.027, 2.975, 5.681], [0.948, 0.635, 8.965], [1.867, 4.512, 7.642], [3.884, 4.346, 13.709], [8.441, 9.78, 24.036], [9.932, 2.079, 15.132], [4.56, 9.773, 25.523], [5.877, 2.898, 21.553], [10.048, 0.939, 21.492], [8.072, 7.828, 15.243], [2.278, 4.322, 17.292], [10.261, 4.657, 21.4], [3.578, 1.86, 17.655], [4.697, 7.904, 21.432], [0.606, 1.019, 25.133], [2.259, 9.9, 20.326], [7.326, 1.031, 23.753], [8.755, 6.264, 21.958], [6.53, 1.06, 20.011], [5.858, 1.026, 25.147], [7.407, 2.917, 20.1], [3.198, 6.264, 24.042], [3.474, 9.696, 21.963], [1.752, 9.766, 25.561], [6.344, 4.595, 19.786], [4.561, 6.268, 25.524], [3.505, 6.277, 21.936], [1.753, 6.264, 25.561], [0.806, 9.786, 21.816], [7.006, 6.28, 25.575], [1.756, 2.765, 25.56], [8.818, 4.609, 19.996], [4.611, 4.524, 23.559], [0.609, 8.017, 25.138], [4.607, 1.021, 23.561], [0.608, 4.516, 25.137], [4.723, 4.702, 21.259], [3.738, 6.581, 17.046], [4.564, 2.776, 25.516], [6.429, 7.614, 17.005], [4.737, 7.865, 18.186], [10.462, 10.305, 18.285], [0.819, 2.751, 21.873], [5.048, 1.006, 21.473], [6.042, 6.266, 21.751], [10.169, 8.044, 21.382], [9.854, 1.031, 23.55], [3.318, 3.016, 21.923], [9.858, 8.025, 23.554], [4.611, 8.016, 23.564], [9.811, 9.78, 25.508], [5.857, 4.526, 25.149], [8.444, 6.28, 24.042], [9.112, 0.455, 19.657], [7.329, 8.028, 23.757], [7.006, 2.777, 25.569], [7.003, 9.777, 25.566], [8.689, 9.824, 21.884], [7.495, 6.245, 20.384], [1.96, 10.255, 17.917], [2.08, 1.016, 23.745], [9.812, 6.274, 25.515], [8.675, 2.579, 21.698], [8.442, 2.78, 24.038], [3.197, 9.767, 24.044], [5.959, 9.668, 21.587], [7.414, 9.658, 20.15], [7.088, 9.729, 18.087], [9.855, 4.528, 23.553], [2.084, 8.015, 23.752], [7.328, 4.533, 23.758], [2.08, 4.516, 23.747], [1.079, 3.983, 19.799], [9.814, 2.776, 25.51], [5.859, 8.024, 25.151], [3.196, 2.768, 24.039], [3.63, 8.591, 19.729], [1.736, 0.745, 15.475], [7.99, 2.674, 17.793], [6.995, 5.446, 16.263], [0.57, 8.876, 19.548], [3.753, 4.92, 17.921], [0.698, 6.37, 21.278], [9.509, 2.82, 16.838], [7.54, 9.123, 16.416], [3.586, 1.96, 12.528], [3.455, 1.136, 20.222], [6.526, 2.353, 14.119], [6.773, 10.414, 15.342], [6.161, 7.884, 19.778], [1.057, 1.164, 19.999], [4.32, 9.604, 17.113], [6.212, 5.106, 14.057], [3.234, 0.511, 16.694], [2.145, 2.714, 20.473], [4.323, 6.109, 19.401], [7.331, 7.674, 13.052], [5.157, 4.255, 17.044], [3.585, 3.781, 19.642], [4.891, 7.422, 14.161], [8.661, 7.934, 19.984], [5.375, 0.154, 13.039], [4.401, 6.089, 13.148], [5.322, 6.288, 11.715]]}, "structure_after_r2SCAN": {"cell_angstrom": [10.5, 10.5, 31.0], "elements": "Si O O O O Si O Si O O O O O O O O Si O O O O Si Si O Si Si Si Si O O O O O O O O O Si O O O Si Si O O O Si O Si Si Si Si O O Si O O O O O O O Si Si O O Si Si O Si O O Hf O O O Hf O O Hf O Hf Hf Hf O O O Hf Hf Hf O O O O O O O O O O O Hf O Hf Hf O O O Hf Hf O Hf O Hf O O O O O Hf Hf O O O O O Hf O O O O Hf Hf O Hf O O O O O O O Hf Hf O O O Pb O W O W W O O O O O O O O W W O Pb O O O O O W O", "tags": "1111100110011010000000000111011101111111110010011001101101101011000000012121111111212112121212121221222211211111112122222122211122122111222212221111111111111111111111111111", "positions_angstrom": [[1.333, 10.347, 11.997], [6.421, 4.061, 11.846], [8.05, 9.512, 13.028], [0.069, 9.384, 12.263], [4.208, 0.203, 10.623], [8.188, 0.898, 7.074], [1.486, 5.811, 5.425], [4.046, 0.418, 12.201], [0.369, 5.562, 12.454], [5.612, 6.841, 7.422], [10.018, 4.666, 8.684], [8.014, 3.088, 10.02], [1.896, 3.224, 14.026], [2.063, 1.444, 8.045], [8.81, 9.036, 10.513], [3.98, 1.221, 6.096], [5.26, 0.381, 6.667], [0.76, 6.857, 7.74], [5.217, 0.581, 8.268], [10.128, 4.132, 6.178], [8.543, 2.496, 7.401], [6.962, 6.324, 8.22], [1.515, 7.2, 6.334], [6.756, 0.891, 6.262], [4.861, 9.972, 9.376], [1.786, 5.546, 11.578], [9.314, 2.223, 10.543], [5.726, 1.122, 14.424], [9.312, 0.175, 6.1], [2.368, 4.039, 11.561], [8.576, 5.388, 11.183], [2.941, 6.46, 12.296], [3.102, 7.544, 6.548], [0.909, 1.168, 12.837], [4.369, 1.385, 15.238], [2.79, 9.931, 12.574], [6.254, 9.382, 9.969], [1.021, 1.895, 14.258], [1.464, 0.077, 10.388], [10.277, 1.709, 9.351], [6.556, 5.39, 9.508], [6.891, 3.952, 13.408], [1.259, 4.335, 6.138], [4.125, 8.691, 8.683], [1.484, 5.88, 10.028], [7.865, 5.227, 7.355], [2.407, 1.551, 6.415], [8.548, 4.188, 13.441], [9.576, 4.605, 12.207], [0.943, 5.465, 8.561], [9.067, 4.085, 7.433], [7.718, 9.152, 9.352], [9.846, 5.075, 16.016], [0.387, 9.993, 7.964], [9.039, 9.896, 11.86], [9.204, 10.299, 17.01], [1.448, 0.438, 5.719], [8.888, 0.957, 11.44], [-0.159, 2.645, 17.499], [7.754, 7.709, 8.653], [10.108, 3.255, 11.514], [8.077, 10.421, 8.419], [7.351, 4.488, 10.579], [3.023, 3.36, 12.869], [0.643, 8.482, 5.782], [5.111, 9.277, 6.343], [0.287, 9.986, 6.341], [4.492, 8.036, 7.226], [2.027, 2.975, 5.681], [0.948, 0.635, 8.965], [1.867, 4.512, 7.642], [4.129, 4.352, 13.458], [8.309, 10.63, 24.209], [10.007, 2.353, 14.704], [4.429, 10.623, 25.696], [5.705, 3.714, 21.897], [9.937, 1.761, 21.653], [8.22, 8.301, 15.682], [2.042, 4.988, 17.457], [10.125, 5.525, 21.597], [3.612, 2.541, 17.515], [4.571, 8.75, 21.607], [0.475, 1.868, 25.306], [2.132, 10.732, 20.409], [7.194, 1.881, 23.926], [8.617, 7.106, 22.122], [6.344, 1.929, 20.21], [5.726, 1.876, 25.32], [7.209, 3.717, 20.573], [3.066, 7.114, 24.215], [3.355, 10.584, 22.099], [1.62, 10.616, 25.734], [6.216, 5.354, 19.998], [4.429, 7.118, 25.697], [3.37, 7.121, 22.087], [1.621, 7.113, 25.734], [0.701, 10.667, 21.958], [6.874, 7.13, 25.748], [1.624, 3.615, 25.733], [8.673, 5.382, 20.224], [4.479, 5.374, 23.732], [0.477, 8.867, 25.311], [4.475, 1.871, 23.734], [0.476, 5.366, 25.31], [4.545, 5.549, 21.402], [3.356, 7.344, 17.352], [4.432, 3.626, 25.689], [6.296, 8.264, 17.252], [4.574, 8.532, 18.396], [10.28, 11.248, 18.416], [0.671, 3.562, 22.015], [4.847, 1.778, 21.665], [5.897, 7.08, 21.914], [10.03, 8.915, 21.531], [9.722, 1.88, 23.722], [3.136, 3.87, 22.056], [9.726, 8.875, 23.727], [4.479, 8.866, 23.737], [9.679, 10.63, 25.68], [5.726, 5.376, 25.322], [8.312, 7.13, 24.215], [8.93, 1.387, 19.814], [7.197, 8.878, 23.929], [6.875, 3.627, 25.742], [6.872, 10.627, 25.739], [8.566, 10.667, 22.032], [7.347, 7.059, 20.563], [1.836, 11.111, 18.054], [1.948, 1.866, 23.918], [9.68, 7.124, 25.688], [8.569, 3.421, 22.016], [8.31, 3.63, 24.211], [3.065, 10.617, 24.217], [5.836, 10.504, 21.756], [7.269, 10.491, 20.291], [7.021, 10.48, 18.246], [9.724, 5.378, 23.726], [1.952, 8.865, 23.925], [7.196, 5.383, 23.931], [1.948, 5.366, 23.92], [0.954, 4.889, 19.99], [9.682, 3.626, 25.682], [5.728, 8.873, 25.324], [3.064, 3.618, 24.212], [3.476, 9.365, 19.898], [1.722, 1.044, 15.438], [7.747, 3.368, 16.537], [6.853, 5.761, 16.48], [0.386, 9.793, 19.71], [3.491, 5.654, 18.068], [0.552, 7.241, 21.463], [9.462, 3.421, 16.147], [7.483, 9.644, 16.66], [3.627, 1.958, 12.413], [3.295, 1.966, 20.356], [6.517, 2.48, 13.98], [6.743, 10.729, 15.388], [6.002, 8.702, 19.987], [0.876, 2.048, 20.038], [4.203, 10.236, 17.326], [6.295, 5.247, 14.207], [3.156, 1.099, 16.76], [1.968, 3.551, 20.607], [4.216, 6.826, 19.576], [8.287, 7.483, 13.588], [4.87, 5.02, 17.133], [3.446, 4.548, 19.768], [4.387, 7.154, 14.648], [8.505, 8.76, 20.153], [5.352, 0.195, 13.122], [4.61, 6.194, 13.238], [5.785, 6.996, 12.216]]}, "run_times": ["melt and quench of 2 cells with the learned potential PET-MAD, 64 runs (172 atoms): 2,232 to 5,396 s each on 4 vCPUs (AMD EPYC, Intel Xeon).", "r²SCAN relaxation, 128 runs (172 atoms): 120 to 1,000 s each on 16 vCPUs (AMD EPYC, Intel Xeon).", "HSE06 single point, 4 runs (172 atoms): 479 to 562 s each on 16 vCPUs (AMD EPYC)."]}